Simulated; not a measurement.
{"step": "CHC* + O* → C2* + OH*", "face": "Rh(111)", "about": "Part of a network of reactions for the thermal atomic layer deposition of Rh on itself. The slab was cut from the crystal at rev-vdW-DF2's lattice (a = 3.811 Å), and is 6.6 Å thick, with its lowest 50% of atoms held. In rev-vdW-DF2's tests of this slab with Cl, CO and an adatom, a finer k-mesh than the energies' moved an energy of adsorption by up to 0.01 eV (0.6%), a wider cell (where the site was the same) by 0.04 eV (2.1%), and more held layers by 0.06 eV (3.0%), where the percentages are of those energies' mean size. The clean slab has no moment in rev-vdW-DF2, but r²SCAN+rVV10 has a magnetic state that is 3 meV an atom lower, which isn't used.", "method": "Plane-wave PAW DFT in our DFT code. rev-vdW-DF2 made the structures and vibrations, from starts that learned potentials proposed, and r²SCAN+rVV10, optB88-vdW and RPBE are single points on those structures. optB88-vdW is close kin to rev-vdW-DF2, so their agreement shows little, and RPBE has no dispersion, so it binds large fragments too weakly. A star marks what is adsorbed. Each fragment is alone in its cell on a clean face, where a film that grows is crowded and rough. Energies are electronic, with no zero-point energy unless they say so. The slab is Rh64, with its lowest 32 atoms held, in a cell of 1.01 nm² by 22.5 Å, with a dipole correction. Its k-mesh is 2×2 shifted for structures and 3×3 shifted for energies, which are extrapolated from a Gaussian smearing of 0.2 eV. Each energy had a search for lower electronic states. rev-vdW-DF2's also tested for a magnet, and the other methods have spin only where it found one. Wavenumbers are with the slab held still, so by the reduced mass the stretch of a bond to one of its atoms is too low, by up to about half where that atom is much the lighter. Reactants and products are each at their lowest found, and apart, from runs that aren't among those timed here. Atoms count as bonded within 1.22 times the sum of their covalent radii plus 0.1 Å, and hollows of different stacking aren't told apart.", "search": "The learned potential PET-MAD began 18 scans and 40 guesses with the bonds half made, and refined the lowest, which it also tried at 24 other places. Another learned potential climbed from 32 copies of the lowest tops. DFT tried 3 of the lowest paths, and a lower one may exist. Moves between sites and conformers are taken to be faster than the step. One calculator jumped between all these structures, which is the likely cause of any warning on its trajectory's energy.", "known_errors": ["Against 15 barriers of small molecules on Ru, Rh, Ir and NiAl, derived from measurements (three are those of functionals that match molecular beams, one of them RPBE), the mean absolute error was 0.41 eV (46% of the mean size) in rev-vdW-DF2, 0.50 (55%) in r²SCAN+rVV10, 0.35 (39%) in optB88-vdW and 0.16 (18%) in RPBE. On average rev-vdW-DF2 put the 7 from the gas 0.56 eV (77%) too low, the 5 splittings on the surface 0.29 eV (31%) too low and the 3 recombinations 0.28 eV (22%) too high. In rev-vdW-DF2, 29 differences between them of over 0.2 eV (0.87 on average) were 58% off, and 86% had the right sign. So rev-vdW-DF2 missed our pass mark (0.2 eV and 25%, with differences under 50% off and 85% right in sign). RPBE met it. Trends between faces are barely tested. No measured case had a halogen, a precursor or a large ligand, or was on Mo or a silicide.", "A random 162 steps were searched again on PET-MAD alone, about three times as hard and from another seed. In rev-vdW-DF2 its top was over 0.1 eV lower (about 14% of a typical barrier) in 24, and that much higher in 11. Only 10 of the lower ones were converged saddles that lead to the products, and those were at most 0.5 eV lower.", "As a test of the program alone, VASP made r²SCAN+rVV10 single points on the same structures for 1099 steps of smaller fragments without spin. Its barriers differed from our DFT code's by a mean 0.004 eV (0.6% of their mean size), and by at most 0.03."], "outcome": "The top is a saddle that was converged on DFT's forces, with a negative curvature along its mode. DFT relaxations from its two sides gave the structures before and after it. Those could stop at 0.05 eV/Å, so either may be a shelf and no true minimum.", "top_above_the_reactants_eV": {"rev-vdW-DF2": 1.72, "r²SCAN+rVV10": 1.77, "optB88-vdW": 1.72, "RPBE": 1.72, "range": "0.05 eV, 3% of their mean size (0.05 eV without RPBE)"}, "reaction_energy_eV": {"rev-vdW-DF2": 0.85, "r²SCAN+rVV10": 0.78, "optB88-vdW": 0.85, "RPBE": 0.89, "range": "0.11 eV, 13% of their mean size (0.07 eV without RPBE)", "signs": "agree"}, "rates": {"about": "By transition-state theory, at kT/h over the highest in free energy of the top and the two sides, with no tunnelling, diffusion or count of equivalent paths. Where two fragments meet, a constant is per site, and is to be multiplied by both coverages. The adsorbate's atoms vibrate harmonically on a rigid slab, with imaginary modes and those under 50 cm⁻¹ raised to that, which understates the entropy of what is loosely bound.", "°C": [200, 300, 400], "forward": {"rev-vdW-DF2_zero_point_change_to_the_top_eV": -0.14, "rev-vdW-DF2_prefactor_over_the_top_at_300_°C_per_s": "1.6e+13", "log10_rate_constant_per_s": {"rev-vdW-DF2": [-3.6, -0.6, 1.5], "r²SCAN+rVV10": [-4.2, -1.1, 1.0], "optB88-vdW": [-3.7, -0.7, 1.5], "RPBE": [-3.7, -0.7, 1.4], "range": [0.6, 0.5, 0.5], "range_without_RPBE": [0.6, 0.5, 0.5]}}, "backward": {"rev-vdW-DF2_zero_point_change_to_the_top_eV": -0.13, "rev-vdW-DF2_prefactor_over_the_top_at_300_°C_per_s": "7.4e+12", "log10_rate_constant_per_s": {"rev-vdW-DF2": [5.0, 6.4, 7.4], "r²SCAN+rVV10": [3.6, 5.2, 6.4], "optB88-vdW": [4.9, 6.3, 7.3], "RPBE": [5.3, 6.6, 7.6], "range": [1.7, 1.4, 1.2], "range_without_RPBE": [1.4, 1.2, 1.0]}}}, "in_rev-vdW-DF2": {"apart": {"CHC*": "C to 3 Rh (×2)", "O*": "O to 3 Rh", "C2*": "C to 3 Rh (×2)", "OH*": "O to 3 Rh"}, "along_the_path": {"before": {"eV_against_the_top_on_the_structures_mesh": -1.63, "parting_C2–H3_Å": 1.09, "forming_H3–O4_Å": 2.88, "bonded": "C to 3 Rh (×2); O to 3 Rh"}, "top": {"eV_against_the_top_on_the_structures_mesh": 0.0, "parting_C2–H3_Å": 1.45, "forming_H3–O4_Å": 1.21, "bonded": "C to 3 Rh (×2); O to 3 Rh"}, "after": {"eV_against_the_top_on_the_structures_mesh": -0.63, "parting_C2–H3_Å": 3.31, "forming_H3–O4_Å": 0.97, "bonded": "C to 3 Rh (×2); O to 3 Rh"}}, "at_the_top": {"bonds_to_the_slab_Å": {"C1–Rh(s)": [1.98, 2.03, 2.1], "C2–Rh(s)": [2.1, 2.39, 2.43], "O4–Rh(s)": [2.03, 2.1, 2.37]}, "own_bonds_Å": {"C1–C2": 1.36, "H3–O4": 1.21}, "bader_charge_e": -1.13, "bader_charges_e": {"C1": -0.36, "C2": -0.37, "H3": 0.5, "O4": -0.89}, "work_function_eV": {"clean": 5.43, "with_it": 5.62}, "d_band_centre_of_the_bonded_atoms_when_clean_eV": -1.77, "largest_move_of_a_slab_atom_Å": 0.16, "wavenumbers_cm-1": "1436i 173 196 274 359 404 441 451 518 1065 1241 1405", "structure_Å": "C1 0.00 0.00 1.33; C2 -0.96 0.91 1.65; H3 -1.71 2.11 1.97; O4 -2.37 3.01 1.52; Rh(s) -1.36 -0.83 0.06; Rh(s) 1.41 -0.77 0.16; Rh(s) 0.10 1.62 -0.01; Rh(s) -2.67 1.54 0.05; Rh(s) -4.00 3.89 0.05; Rh(s) -1.28 3.93 0.07"}}, "run_times": ["a search for a fragment's poses with the learned potential PET-MAD (67 atoms): 129 s on 16 vCPUs (AMD EPYC).", "a search for a step's saddles with the learned potential PET-MAD (68 atoms): 559 s on 16 vCPUs (AMD EPYC).", "rev-vdW-DF2 search for a saddle and its ends in our DFT code, with the learned potential PET-MAD choosing the steps, 2 runs (68 atoms): 278 to 483 s each on 16 vCPUs (AMD EPYC).", "rev-vdW-DF2 relaxation of a slab in our DFT code (64 atoms): 27 s on 16 vCPUs (AMD EPYC).", "rev-vdW-DF2 single point on a slab in our DFT code, with a search for lower electronic states, 3 runs (64 to 68 atoms): 21 to 254 s each on 16 vCPUs (AMD EPYC).", "r²SCAN+rVV10 single point on a slab in our DFT code, with a search for lower electronic states, 2 runs (64 to 68 atoms): 103 to 128 s each on 16 vCPUs (AMD EPYC).", "optB88-vdW single point on a slab in our DFT code, with a search for lower electronic states, 2 runs (64 to 68 atoms): 37 to 43 s each on 16 vCPUs (AMD EPYC).", "RPBE single point on a slab in our DFT code, with a search for lower electronic states, 2 runs (64 to 68 atoms): 26 to 34 s each on 16 vCPUs (AMD EPYC).", "searches for saddles and their ends with a learned potential, and not DFT (68 atoms): 19 s on one shared H100.", "rev-vdW-DF2 force constants of an adsorbate by finite differences in our DFT code (68 atoms): 285 s on 16 vCPUs (AMD EPYC)."]}